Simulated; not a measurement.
{"formula": "VMo2Cr3", "space_group": "Cmmm", "property": "optical response and colour of a metal", "method": {"name": "r²SCAN", "program": "dft", "known_error": "In our tests on 21 metals, its reflectance near 633 nm missed the measured one by 4 percentage points in the median, but by 19 to 28 in copper, TiN and AuAl₂, and in an earlier test by 38 in VN."}, "notes": ["The spectrum is that of independent particles, without local fields or spin–orbit coupling. The free electrons' damping isn't calculated, but taken as 0.1 eV. The transitions between bands are smeared by 0.1 eV, and their lifetimes, which would smooth peaks and dips, are left out.", "A reflectance is a flat surface's at normal incidence, and the colour is that of its mirror reflection in daylight. They and ε are means over polarisations. The film is free-standing and has that mean ε, and the sunlight is AM1.5G. The sphere is far smaller than the wavelength, and a value for a range is a mean over photon energy.", "These are the figures of the magnetic order that is given, and can change much with that order. The plasma energy and colour can be far off if the moments are false.", "The lowest plasmon is taken as the first energy at which ε₁ rises through zero with an ε₂ under 2, or under 5 if that zero is sharp. The strongest peak of energy loss can lie far higher. Over 8 eV ε₁ often grazes zero, so the plasmon can be many eV wide, and another zero could have counted. Its energy hasn't been tested against measurement.", "The remaining notes are on the crystal's structure and ground state.", "r²SCAN puts the magnetic metals Cr, Fe and Co too low in energy beside many of their compounds, so one that has been made can seem unstable, most of all where that element is among its competing phases.", "r²SCAN can give a metal moments that are too large, or that the real one lacks, and can choose the wrong order."], "values": {"unscreened_plasma_energy_of_free_electrons_eV": 5.91, "least_unscreened_plasma_energy_over_polarisations_eV": 5.48, "polarisation_of_plasmon_and_onset": "along c", "lowest_plasmon_eV": 10.86, "interband_onset_eV": null, "reflectance_percent": {"450 nm": 59, "550 nm": 60, "633 nm": 60, "650 nm": 60}, "permittivity_at_633_nm": {"ε1": 11, "ε2": 37}, "interband_ε2": {"0.5 eV": 28, "0.75 eV": 22, "1 eV": 26, "1.25 eV": 29, "1.5 eV": 31, "2 eV": 37, "3 eV": 30, "5 eV": 13}, "colour_CIELAB": {"L*": 82, "a*": 0, "b*": 1, "C*": 1}, "sunlight_absorbed_by_an_opaque_piece_percent": 39, "daylight_through_a_10_nm_film_percent": 11, "width_of_hyperbolic_range_eV": 0.0, "absorption_of_a_small_sphere_in_water_um2_per_um3": {"400 to 700 nm": 7.4, "700 to 1350 nm": 3.7}, "mean_interband_ε2_from_800_to_2500_nm": 26}, "structure": {"cell": {"a": 4.231, "b": 12.666, "c": 2.992}, "sites": [["V", "2a", 0, 0, 0], ["Mo", "4i", 0, 0.3351, 0], ["Cr", "2c", 0.5, 0, 0.5], ["Cr", "4j", 0, 0.1657, 0.5]], "relaxed_in": "r²SCAN", "starting_structure": "a calculated one from the Alexandria database"}, "ground_state": {"method": "r²SCAN", "program": "dft", "energy_above_hull_meV_per_atom": 153, "magnetic_order": "ferrimagnetic"}, "notes_on_the_results": {"notes": ["The free electrons' plasma energy is 5.91 eV (6.0 along a, 5.5 along b and 6.2 along c). The plasmon is given for light polarised along c, where the crystal conducts best. That polarisation's ε₁ first rises through zero at 0.97 eV, but with an ε₂ of 30 that is too damped to count as a plasmon. The lowest zero that is sharp, or has little loss, is the plasmon at 10.86 eV.", "Up to 8 eV, the mean ε₂ of the transitions between bands has a local peak of 37 at 1.9 eV. For light polarised along c, the ε₂ of the transitions between bands is already over 1 at 0.3 eV, the lowest energy that is looked at, so no onset is given. A clear window, in which it stays under 1 just above the plasmon, is looked for only where the plasmon lies under 5 eV.", "At 633 nm, depending on the polarisation, it reflects 59% along a, 62% along b and 59% along c, a contrast of 3 points.", "The absorption of a small sphere of it in water has no strong, clear peak between 0.5 and 5 eV, but rises to 28 μm² per μm³ by 5 eV. The sphere's plasmon needs ε₁ near −3.5 and a small ε₂."]}, "run_times": {"this_property": ["r²SCAN single point with independent-particle optics (6 atoms, 1,080 k-points, 540-point k-mesh for the optics, 100 bands, k·p interpolation between the k-points, spin-polarised): 2.8 min on 4 vCPUs (AMD EPYC)."]}}